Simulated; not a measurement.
{"formula": "CaYIrAg", "space_group": "P4mm", "property": "optical response and colour of a metal", "method": {"name": "r²SCAN", "program": "dft", "known_error": "In our tests on 21 metals, its reflectance near 633 nm missed the measured one by 4 percentage points in the median, but by 19 to 28 in copper, TiN and AuAl₂, and in an earlier test by 38 in VN."}, "notes": ["The spectrum is that of independent particles, without local fields or spin–orbit coupling. The free electrons' damping isn't calculated, but taken as 0.1 eV. The transitions between bands are smeared by 0.1 eV, and their lifetimes, which would smooth peaks and dips, are left out.", "A reflectance is a flat surface's at normal incidence, and the colour is that of its mirror reflection in daylight. They and ε are means over polarisations. The film is free-standing and has that mean ε, and the sunlight is AM1.5G. The sphere is far smaller than the wavelength, and a value for a range is a mean over photon energy.", "r²SCAN puts the filled d bands of Ag too high, so any transitions from them begin too low, in a true metal by some tenths of an eV. These are the figures of the magnetic order that is given, and can change much with that order. The plasma energy and colour can be far off if the moments are false.", "The lowest plasmon is taken as the first energy at which ε₁ rises through zero with an ε₂ under 2, or under 5 if that zero is sharp. The strongest peak of energy loss can lie far higher. Over 8 eV ε₁ often grazes zero, so the plasmon can be many eV wide, and another zero could have counted. Its energy hasn't been tested against measurement."], "caution": "The crystal's structure or ground state is in some doubt; see the notes after the results.", "values": {"unscreened_plasma_energy_of_free_electrons_eV": 5.03, "least_unscreened_plasma_energy_over_polarisations_eV": 4.76, "polarisation_of_plasmon_and_onset": "along c", "lowest_plasmon_eV": 11.31, "interband_onset_eV": null, "reflectance_percent": {"450 nm": 41, "550 nm": 55, "633 nm": 61, "650 nm": 62}, "permittivity_at_633_nm": {"ε1": -7.2, "ε2": 11}, "interband_ε2": {"0.5 eV": 67, "0.75 eV": 40, "1 eV": 23, "1.25 eV": 16, "1.5 eV": 17, "2 eV": 10, "3 eV": 6.7, "5 eV": 7.6}, "plasmonic_quality_−ε1/ε2_at_633_nm": 0.66, "colour_CIELAB": {"L*": 79, "a*": 1, "b*": 14, "C*": 14}, "sunlight_absorbed_by_an_opaque_piece_percent": 37, "daylight_through_a_10_nm_film_percent": 42, "width_of_hyperbolic_range_eV": 0.0, "absorption_of_a_small_sphere_in_water_um2_per_um3": {"400 to 700 nm": 30, "700 to 1350 nm": 6.1}, "mean_interband_ε2_from_800_to_2500_nm": 29}, "structure": {"cell": {"a": 3.457, "c": 7.414}, "sites": [["Ca", "1a", 0, 0, 0], ["Y", "1a", 0, 0, 0.4499], ["Ir", "1b", 0.5, 0.5, 0.247], ["Ag", "1b", 0.5, 0.5, 0.7199]], "relaxed_in": "r²SCAN", "starting_structure": "a calculated one from the Alexandria database"}, "ground_state": {"method": "r²SCAN", "program": "dft", "energy_above_hull_meV_per_atom": 95, "magnetic_order": "ferromagnetic", "kind_of_order_is_decided_in_this_method": false}, "notes_on_the_results": {"notes": ["The free electrons' plasma energy is 5.03 eV (4.8 across c and 5.5 along c). The plasmon is given for light polarised along c, where the crystal conducts best. That polarisation's ε₁ first rises through zero at 3.19 eV, but with an ε₂ of 5.5 that is too damped to count as a plasmon. The lowest zero that is sharp, or has little loss, is the plasmon at 11.31 eV.", "Up to 8 eV, the mean ε₂ of the transitions between bands has a local peak of 8.5 at 5.5 eV. For light polarised along c, the ε₂ of the transitions between bands is already over 1 at 0.3 eV, the lowest energy that is looked at, so no onset is given. A clear window, in which it stays under 1 just above the plasmon, is looked for only where the plasmon lies under 5 eV.", "The absorption of a small sphere of it in water has no strong, clear peak between 0.5 and 5 eV. The sphere's plasmon needs ε₁ near −3.5 and a small ε₂.", "From 3.38 eV to 3.88 eV, ε₁ is negative for one polarisation and positive for another, and that is the widest of several such stretches. But to count as hyperbolic it has to be larger in size than ε₂ in both, and no such range is 0.05 eV wide. Within that stretch it comes nearest at 3.72 eV, where ε is −0.87 + 6.6i across c and 1.8 + 5.7i along c.", "The remaining notes are on the crystal's structure and ground state.", "The magnetic order is undecided, since the lowest states are too close to rank with confidence. DFT often gives a metal weak moments that the real one lacks, so this one's may not be real."]}, "run_times": {"this_property": ["r²SCAN single point with independent-particle optics (4 atoms, 2,352 k-points, 1,176-point k-mesh for the optics, 72 bands, k·p interpolation between the k-points, spin-polarised): 2.4 min on 4 vCPUs (AMD EPYC)."]}}